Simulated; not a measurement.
{"formula": "Hf3Ir2Sn3", "space_group": "P-62m", "property": "relaxed structure and formation energy", "method": {"name": "r²SCAN", "program": "dft", "known_error": "On alloys and other crystals with few anions or none in our tests, it missed measured formation enthalpies by 0.05 eV per atom and volumes by 1.5% on average. Its competing phases and elements may have used any of our builds. Put on one zero, their energies agreed within 0.13 meV per atom in nine of ten, but about one magnetic run in fifty ended in another state."}, "notes": ["A learned potential took the relaxation's first steps, and DFT finished it. No distortion of lower symmetry was looked for, except any that an order of spins or orbitals brings, so the crystal may be unstable against one.", "The values with spin–orbit coupling rest on a further run, with no atom moved. All the others leave it out.", "The hull is built from a list of measured and predicted phases of these elements, in the same method. Most of those were relaxed by a learned potential and then loosely by DFT, which in a few left the potential's cell as it was.", "In our tests the cohesive energies of 22 transition metals missed by 0.4 eV per atom on average, and a compound carries its elements' errors in proportion.", "The states at the Fermi level are averaged over about 0.1 eV.", "The formation energy is relative to hcp Hf, fcc Ir and grey Sn.", "Our list of phases has no other structure of this formula, so none was compared.", "r²SCAN puts grey tin, the reference for Sn, about 0.1 eV per atom too far below white tin, the metal (against the real difference in Mehl et al., arXiv:2010.07168). So a metal's formation energy can be about 0.1 eV too high for each Sn atom, as our fit to measured intermetallics also finds, with a wide scatter. That changes its energy above the hull only where elemental Sn is a competing phase."], "structure": {"cell": {"a": 7.6, "c": 3.168}, "sites": [["Hf", "3f", 0.3919, 0, 0], ["Ir", "2d", "1/3", "2/3", 0.5], ["Sn", "3g", 0.7478, 0, 0.5]], "relaxed_in": "r²SCAN", "before_relaxation": {"source": "a calculated one from the Alexandria database", "space_group": "P-62m", "cell": {"a": 7.645, "c": 3.178}, "sites": [["Hf", "3f", 0.394, 0, 0], ["Ir", "2d", "1/3", "2/3", 0.5], ["Sn", "3g", 0.7496, 0, 0.5]]}}, "values": {"formation_energy_eV_per_atom": -0.617, "energy_above_hull_meV_per_atom": 77, "cohesive_energy_eV_per_atom": 6.01, "band_gap_eV": 0.0, "states_at_fermi_level_per_eV_per_atom": 0.48, "unenhanced_sommerfeld_coefficient_mJ_per_K2_per_mol_of_atoms": 1.14, "density_g_per_cm3": 13.37, "volume_Å3_per_atom": 19.81, "magnetic_order": "none", "formation_energy_with_spin_orbit_eV_per_atom": -0.615, "band_gap_with_spin_orbit_eV": 0.0, "states_at_fermi_level_with_spin_orbit_per_eV_per_atom": 0.49, "dimensions_of_bonding": 3, "is_polar": false, "nearest_neighbours_Å": {"Hf–Ir": 2.83, "Ir–Sn": 2.89}, "neighbours": {"Hf": "4 Ir at 2.83 Å, 6 Sn (4 at 3.06 and 2 at 3.13 Å) and 2 Hf at 3.17 Å", "Ir": "6 Hf at 2.83 Å, 3 Sn at 2.89 Å and 2 Ir at 3.17 Å", "Sn": "2 Ir at 2.89 Å, 6 Hf (4 at 3.06 and 2 at 3.13 Å) and 4 Sn (2 at 3.17 and 2 at 3.32 Å)"}, "lowest_mixture_of_other_formulas": [{"formula": "HfIrSn", "space_group": "F-43m", "share_of_atoms": 0.75, "formation_energy_eV_per_atom": -0.794, "structure_is_from": "OQMD"}, {"formula": "Hf5Sn4", "space_group": "P6_3/mcm", "share_of_atoms": 0.188, "formation_energy_eV_per_atom": -0.436, "structure_is_from": "the Materials Project"}, {"formula": "HfSn2", "space_group": "P6_222", "share_of_atoms": 0.062, "formation_energy_eV_per_atom": -0.264, "structure_is_from": "the Materials Project"}], "energy_above_that_mixture_meV_per_atom": 77}, "notes_on_the_results": {"notes": ["No lower state came from starting with parallel or opposed spins."]}, "run_times": {"relaxation_and_ground_state": ["The learned potential PET-MAD, first guess at the structure, which DFT may not use (8 atoms): 17 s on 4 vCPUs (AMD EPYC).", "r²SCAN single point, 11 runs: from 10 s (8 atoms, 275 k-points, light settings) to 46 s (16 atoms, 150 k-points, spin-polarised, light settings) on 4 vCPUs (AMD EPYC), summing to 4.0 min.", "r²SCAN single point (16 atoms, 198 k-points, spin-polarised, light settings): 26 s on 16 vCPUs (AMD EPYC).", "r²SCAN relaxation (8 atoms, 300 k-points, 6 steps): 31 s on 4 vCPUs (AMD EPYC).", "r²SCAN relaxation (8 atoms, 784 k-points, 5 steps): 19 s on 16 vCPUs (AMD EPYC).", "r²SCAN single point with band energies (8 atoms, 324 k-points, bands at 152 k-points): 40 s on 4 vCPUs (AMD EPYC).", "r²SCAN single point with density of states (8 atoms, 144 k-points, 1,152-point k-mesh for the density of states): 19 s on 4 vCPUs (AMD EPYC).", "r²SCAN+SOC single point with density of states (8 atoms, 144 k-points, 1,152-point k-mesh for the density of states): 29 s on 16 vCPUs (AMD EPYC).", "Together these used 43 vCPU-minutes."]}}